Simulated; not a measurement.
{"formula": "Ti2C", "space_group": "Fd-3m", "property": "vacancy", "of": {"defect": "C vacancy", "charge": 0}, "method": {"name": "r²SCAN supercell, relaxed in a fixed cell", "program": "dft", "known_error": "In 25 pure metals the vacancy's energy was 0.3 eV from the measured one on average and up to 1.1 eV off; no alloy or metallic compound was checked, and of magnetic compounds only two oxides, whose O vacancies were 0.3 and 0.9 eV too high."}, "notes": ["It is in a supercell of 72 atoms that repeats every 10.6 Å.", "In the compound the chemical potential of C is at most its element's, and wherever it is lower, the vacancy costs less by as much."], "values": {"formation_energy_with_its_atom_put_in_its_element_eV": 3.26, "the_same_with_no_atom_moved_eV": 3.31, "element_as": "graphite (space group P6_3/mmc)", "change_of_net_moment_muB": 0.0}, "structure": {"origin_choice": 2, "cell": {"a": 8.621}, "sites": [["Ti", "32e", 0.2437, 0.2437, 0.2437], ["C", "16c", 0, 0, 0]], "relaxed_in": "r²SCAN", "starting_structure": "a calculated one from the Materials Project"}, "ground_state": {"method": "r²SCAN", "program": "dft", "energy_above_hull_meV_per_atom": 5, "magnetic_order": "none"}, "notes_on_the_results": {"notes": ["Relaxing moves the nearest atoms: 6 Ti by 0.01 Å outwards on average.", "A learned potential (PET-OMat) gave DFT its first guess, and found no other low minimum by pushing the atoms around this vacancy."]}, "run_times": {"this_property": ["The learned potential PET-OMat, relaxations of a supercell with a vacancy (71 atoms, 1 defect position): 31 s on 16 vCPUs (AMD EPYC).", "r²SCAN relaxation in a fixed cell, 2 runs (3×3×3 k-mesh, 4 steps): 2.6 min (72 atoms) and 2.9 min (71 atoms) on 16 vCPUs (AMD EPYC).", "r²SCAN single point, 4 runs (71 atoms): from 27 s (3×3×3 k-mesh) to 9.2 min (180 k-points) on 16 vCPUs, summing to 24 min.", "r²SCAN single point, 2 runs (12 atoms): 17 s (162 k-points) and 87 s (1,080 k-points) on 4 vCPUs (AMD EPYC).", "Together these used 8.2 vCPU-hours.", "Its runs, timed or not, include those on the perfect crystal, but not any shared ones behind its element's energy."]}}